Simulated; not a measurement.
{"formula": "SmNbO4", "space_group": "C2/c", "property": "the electronic and static permittivities, Born charges and optical vibrations at Γ", "method": {"name": "the dielectric response, starting from the crystal as relaxed in HSE06+D3", "program": "our DFT code", "run_in": "HSE06+D3", "as_run": ["Our DFT code calculated the response to a field and the vibrations at Γ by perturbation theory in HSE06+D3, for the relaxed crystal. The force constants come from a coarser k-mesh than usual, and are corrected by the change that r²SCAN shows between the two."], "by_quantity": ["birefringence: HSE06+D3, of the electrons alone, at long wavelengths; in size", "refractive index: HSE06+D3, of the electrons alone, at long wavelengths"], "in_general": "Perturbation theory gives the electronic permittivity and, except in most magnets, the Born charges. Where it can't take the ground state's functional, another stands in. Harmonic vibrations give the ions' part. Against measurements, r²SCAN's electronic permittivity was typically 5% off (HSE06's 2%), at worst 31% high or 66% low, and the top frequency 3%. Across 120 crystals, r²SCAN's static permittivity was typically 4% off below 20, and 21% above. Our DFT code gives the electrons' response and force constants. A repeat uses VASP. Our own scripts take slopes where runs give only forces or Berry phases, impose symmetry and sum rules, find the modes, and apply Gonze and Lee's formulas.", "caveats": ["Our PAW files hold the 4f electrons of Sm in the core, as those of a trivalent ion, so its 4f moments and levels are left out unless a method treats that shell by name."]}, "notes": ["Our DFT code calculated the response to a field and the vibrations at Γ by perturbation theory in HSE06+D3, for the relaxed crystal. The force constants come from a coarser k-mesh than usual, and are corrected by the change that r²SCAN shows between the two."], "structure": {"cell": {"a": 7.085, "b": 11.055, "c": 5.084, "beta": 130.99}, "sites": [["Sm", "4e", 0, 0.1295, 0.25], ["Nb", "4e", 0, 0.6042, 0.25], ["O", "8f", 0.1539, 0.2915, 0.6609], ["O", "8f", 0.241, 0.4681, 0.1984]], "relaxed_in": "HSE06+D3", "starting_structure": "a calculated one from the Materials Project"}, "values": {"electronic_permittivity": 4.26, "static_permittivity": 19.2, "refractive_index": 2.065, "birefringence": 0.102, "lowest_optical_vibration_at_Γ_in_cm⁻¹": 123, "highest_vibration_at_Γ_without_the_longitudinal_shift_in_cm⁻¹": 840, "highest_vibration_at_Γ_with_the_longitudinal_shift_in_cm⁻¹": 869}, "notes_on_the_results": {"notes": ["Electronic permittivity ε∞, with the ions held: 4.11 along b, and from 4.15 to 4.54 in the plane of a and c, with a mean of 4.26. Well below the gap and above the vibrations, the mean gives a refractive index of 2.065, and the birefringence is 0.102.", "Born charges in e, as means over directions: Sm +4.32, Nb +5.57 (principal values +4.76, +5.37 and +6.58), O1 −2.46 (principal values −4.20, −1.92 and −1.27), O2 −2.48 (principal values −3.75, −1.90 and −1.79).", "Static permittivity, with the ions free and the cell held: 12.5 along b, and from 14.0 to 31.0 in the plane of a and c, with a mean of 19.2. Of the 14.9 that the ions add to the mean, 6.94 comes from the vibration at 145 cm⁻¹ (kinetic energy 83% O and 10% Nb), 1.60 from that at 178 cm⁻¹ (87% O and 13% Sm) and 1.43 from that at 255 cm⁻¹ (91% O). The polar vibrations' mean frequency, weighted by what each adds and taken over inverse squares, is 183 cm⁻¹.", "Optical vibrations at Γ, without the longitudinal shift, run from 123 to 840 cm⁻¹, and number 33. The lowest one's kinetic energy is 78% Sm and 19% Nb, and the highest one's 95% O. With the field that a long polar wave brings, the highest frequency in any direction is 869 cm⁻¹, and that vibration's kinetic energy is 81% O and 18% Nb."]}, "run_times": {"this_calculation": ["Our DFT code, HSE06+D3 DFPT Γ-point phonons with their ground state (12 atoms, 36 k-points): 7.7 min on 16 vCPUs (AMD EPYC).", "Our DFT code, r²SCAN DFPT Γ-point phonons with their ground state, 2 runs (12 atoms): 42 s (36 k-points) and 2.9 min (60 k-points) on 16 vCPUs.", "Our DFT code, HSE06 single point (12 atoms, 16 k-points): 13 s on 16 vCPUs (AMD EPYC).", "Our DFT code, HSE06 DFPT permittivity and Born charges with their ground state, 2 runs (12 atoms): 2.7 min (16 k-points) and 5.3 min (75 k-points) on 16 vCPUs.", "Together these used 5.2 vCPU-hours."]}}